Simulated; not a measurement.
{"material": "amorphous SiO₂/largely crystalline HfO₂ with an oxide layer of 50% Ag and 50% Ge", "family": "dipole layers between amorphous silica and largely crystalline hafnia", "design": {"dopant": "Ag", "codopant": "Ge", "share": 50}, "added_cations_1e14_per_cm2": {"Ag": 3.63, "Ge": 3.63}, "method": "Learned potentials made this structure. NEP89 quenched the two films, and PET-MAD relaxed them, and then, with every mass set to 25 u, melted the middle of the stack at 5000 K, held it at 3200 K for 4.5 ps, cooled it to 1400 K in 9 ps and then to 100 K, and relaxed it. r²SCAN at 500 eV (PAW, Γ point, dipole correction) then relaxed it for up to 12 steps, towards 0.12 eV/Å. Atoms tagged 0 stayed where the potentials put them, and those tagged 2 moved as one body. The undoped stacks' and crystalline oxides' values were calculated beforehand in the DFT code, with the same PAW files. A threshold shift is the vacuum step of a blank, which is the same stack with a layer of HfO₂, less this stack's.", "check_against_measurements": "This method missed its check: for six elements, differences between mean shifts were 0.32 V off, where 0.25 was allowed and predicting no change gives 0.44. That supports a large change's direction, and not its size. The other quantities are unchecked. No measured shift was compared for Ag. No measured shift was compared for Ge.", "limits": "There is no silicon channel, gate metal or fixed charge, and the layer was put at the interface by hand. The potentials have no explicit long-range electrostatics. PET-MAD's energies favour large dipoles more than r²SCAN's do, so it probably exaggerates differences between layers. The slab's free faces can set its gap. The melt's height is fixed by an assumed volume for each oxide, which the added thickness mostly repeats.", "note": "This is one small glass. Its step scatters from glass to glass by 0.6 to 1.2 V, depending on the layer, so only the mean of many is a prediction. A state's shares are as the DFT code divides it among the atoms, and another division would give other shares.", "zero_of_the_shifts": "The blank only adds HfO₂ to HfO₂, which should shift nothing, yet its vacuum step lies 0.26 ± 0.05 V from that of the stack with no layer, for an unknown cause. So the zero of these shifts is unsure by about that much, and those from the blank were mostly more negative than the measured ones.", "threshold_shift_of_all_cells_V": {"mean": -0.768, "standard_error": 0.079, "cells": 123, "mean_from_the_stack_with_no_layer": -0.512}, "r2SCAN": {"vacuum_step_hafnia_less_silica_eV": -1.092, "slab_gap_eV": 2.58, "highest_filled_state_shares": {"O": 0.39, "Si": 0.01, "Hf": 0.01, "Ge": 0.01, "Ag": 0.58}, "lowest_empty_state_shares": {"O": 0.49, "Si": 0.02, "Hf": 0.05, "Ge": 0.1, "Ag": 0.33}, "threshold_shift_V": -0.303, "largest_force_left_eV_per_angstrom": 0.084, "dopants": {"Ag": {"effective_coordination_number": 3.33, "oxygen_bond_angstrom": 2.293, "share_of_its_oxygens_on_Si": 0.23, "share_of_its_oxygens_on_Hf": 0.77}, "Ge": {"effective_coordination_number": 3.96, "oxygen_bond_angstrom": 1.76, "share_of_its_oxygens_on_Si": 0.29, "share_of_its_oxygens_on_Hf": 0.57}}, "Si_O_Si_bridges": 44, "oxygens_on_one_Si": 8, "O_O_bonds": 0}, "structure_from_the_learned_potentials": {"cell_angstrom": [10.5, 10.5, 29.0], "elements": "O O Si O Si O O O O O Si Si O O O O O O O Si O O Si O O O O O Si O O O O Si O Si O Si O O Si O O O Si O O O Si O Si Si Si Si Si O O O O O O O O O Si Si Si Si O Si O Si O O O Hf O O O O O O O Hf Hf O O O O O Hf Hf O O O O O O Hf Hf O O Hf O Hf O O Hf Hf O Hf Hf O O Hf O Hf O O Hf O O O O O O Hf O Hf O O Hf O O O Hf O Hf Hf O O Hf Hf O Ge O O O Ag O O O Ag O Ag O Ge O O Ag Ge Ge", "tags": "111011001000011111000100110010101011101010011011010000000011000001111111212212121112222111212211112111111221122112221222212122221122111211222112111111111111111111", "positions_angstrom": [[2.462, 3.354, 11.966], [10.26, 4.635, 9.62], [2.255, 0.436, 9.581], [2.556, 7.418, 8.784], [1.384, 2.156, 12.024], [1.769, 5.459, 17.858], [2.048, 0.667, 7.957], [3.734, 3.728, 6.024], [1.54, 9.534, 9.942], [0.396, 8.59, 7.74], [4.088, 7.032, 8.434], [5.14, 9.681, 6.905], [4.251, 5.845, 7.346], [8.679, 1.798, 13.837], [5.087, 10.345, 12.359], [7.985, 3.916, 12.489], [0.203, 7.302, 9.969], [0.966, 5.589, 11.772], [7.866, 5.01, 7.635], [4.957, 4.532, 6.708], [5.914, 10.472, 8.106], [8.244, 10.493, 9.334], [1.022, 4.642, 8.597], [4.654, 8.32, 7.644], [6.217, 1.365, 10.408], [6.109, 9.244, 10.25], [7.579, 8.41, 7.935], [7.849, 2.363, 8.374], [8.924, 2.603, 12.45], [9.134, 9.117, 5.863], [10.497, 2.923, 12.342], [1.551, 3.405, 7.686], [7.165, 4.263, 10.018], [1.189, 8.236, 9.088], [6.425, 8.465, 13.777], [10.296, 5.913, 10.67], [4.544, 7.876, 11.954], [7.139, 3.821, 8.454], [3.69, 5.504, 11.75], [9.204, 5.132, 5.492], [2.336, 4.814, 11.292], [6.347, 9.361, 5.829], [3.873, 10.435, 6.232], [2.272, 4.838, 9.648], [4.972, 8.893, 13.121], [7.524, 7.031, 5.748], [6.285, 5.886, 11.877], [1.471, 1.499, 10.528], [2.306, 0.413, 6.374], [3.816, 0.327, 10.036], [7.704, 5.474, 6.086], [7.001, 9.549, 8.93], [0.225, 5.644, 5.879], [2.143, 3.384, 6.144], [7.676, 8.526, 6.31], [5.615, 3.677, 7.925], [6.231, 4.824, 5.68], [2.024, 1.841, 5.64], [4.961, 6.608, 9.707], [8.652, 1.836, 11.058], [0.423, 7.21, 5.423], [0.58, 5.734, 7.473], [1.295, 9.807, 5.708], [1.266, 4.502, 5.315], [0.193, 8.676, 6.148], [4.89, 6.465, 11.314], [7.556, 5.028, 11.393], [7.74, 1.467, 9.789], [8.802, 6.05, 11.216], [1.997, 5.156, 16.211], [7.592, 0.584, 16.1], [5.258, 0.088, 10.757], [9.188, 6.937, 21.851], [2.246, 0.342, 18.248], [7.438, 9.69, 23.624], [5.691, 8.401, 23.244], [3.983, 0.355, 20.074], [2.193, 4.417, 21.661], [5.564, 0.179, 17.991], [3.942, 2.007, 23.683], [0.493, 5.554, 20.044], [8.421, 6.373, 13.966], [3.96, 8.336, 19.534], [9.194, 3.158, 23.249], [0.44, 0.573, 22.15], [5.696, 4.409, 21.664], [0.444, 2.007, 23.678], [5.907, 5.565, 17.801], [9.311, 8.141, 18.016], [7.574, 3.048, 19.476], [9.189, 8.402, 23.243], [9.196, 9.559, 19.552], [3.936, 9.691, 23.619], [7.44, 7.249, 23.671], [0.852, 9.213, 14.758], [7.259, 7.568, 16.322], [3.936, 5.434, 19.936], [7.239, 8.306, 19.417], [7.44, 5.818, 22.144], [7.302, 1.498, 18.108], [7.419, 0.323, 19.952], [1.794, 6.635, 15.521], [5.56, 9.434, 19.617], [2.306, 2.8, 18.005], [2.232, 9.325, 19.56], [3.937, 7.251, 23.67], [3.94, 4.446, 23.616], [2.271, 4.255, 19.505], [0.605, 1.496, 18.203], [0.436, 9.692, 23.615], [3.938, 5.82, 22.144], [7.61, 6.804, 18.166], [7.391, 5.574, 19.961], [7.444, 2.005, 23.685], [3.941, 0.573, 22.156], [0.442, 4.448, 23.612], [2.629, 8.445, 15.85], [5.694, 9.66, 21.666], [2.191, 6.939, 21.846], [5.694, 3.155, 23.251], [2.193, 1.687, 21.862], [0.421, 0.327, 19.988], [5.69, 6.933, 21.854], [0.114, 1.222, 15.875], [2.188, 9.663, 21.661], [9.192, 4.412, 21.661], [2.193, 3.159, 23.247], [5.693, 1.684, 21.869], [3.924, 1.62, 18.448], [0.978, 4.075, 15.667], [9.191, 1.688, 21.865], [7.442, 0.57, 22.158], [0.449, 8.271, 19.964], [0.246, 3.042, 19.422], [5.741, 5.812, 14.88], [2.189, 8.403, 23.24], [4.271, 7.553, 16.65], [5.628, 4.245, 19.481], [0.439, 5.822, 22.139], [7.445, 4.446, 23.619], [9.184, 9.662, 21.664], [9.156, 4.249, 19.586], [0.414, 6.936, 18.466], [0.441, 7.252, 23.666], [1.366, 0.414, 14.805], [2.745, 0.137, 15.791], [9.254, 0.52, 18.154], [3.873, 8.841, 14.264], [9.772, 5.019, 14.932], [9.25, 5.599, 18.063], [1.738, 8.317, 17.745], [3.967, 2.993, 19.895], [9.049, 9.236, 15.963], [3.596, 4.746, 16.196], [5.507, 9.822, 15.865], [8.593, 2.813, 16.913], [8.854, 1.708, 15.583], [5.593, 2.747, 17.97], [1.624, 1.071, 13.204], [10.076, 7.71, 13.956], [4.849, 5.941, 16.393], [6.986, 7.026, 14.658]]}, "structure_after_r2SCAN": {"cell_angstrom": [10.5, 10.5, 29.0], "elements": "O O Si O Si O O O O O Si Si O O O O O O O Si O O Si O O O O O Si O O O O Si O Si O Si O O Si O O O Si O O O Si O Si Si Si Si Si O O O O O O O O O Si Si Si Si O Si O Si O O O Hf O O O O O O O Hf Hf O O O O O Hf Hf O O O O O O Hf Hf O O Hf O Hf O O Hf Hf O Hf Hf O O Hf O Hf O O Hf O O O O O O Hf O Hf O O Hf O O O Hf O Hf Hf O O Hf Hf O Ge O O O Ag O O O Ag O Ag O Ge O O Ag Ge Ge", "tags": "111011001000011111000100110010101011101010011011010000000011000001111111212212121112222111212211112111111221122112221222212122221122111211222112111111111111111111", "positions_angstrom": [[2.473, 3.417, 11.926], [10.246, 4.636, 9.603], [2.236, 0.449, 9.569], [2.556, 7.418, 8.784], [1.365, 2.25, 11.952], [1.601, 5.785, 17.696], [2.048, 0.667, 7.957], [3.734, 3.728, 6.024], [1.535, 9.542, 9.941], [0.396, 8.59, 7.74], [4.088, 7.032, 8.434], [5.14, 9.681, 6.905], [4.251, 5.845, 7.346], [8.733, 1.94, 13.797], [5.042, 10.49, 12.285], [7.977, 4.015, 12.456], [0.191, 7.315, 9.951], [0.914, 5.622, 11.753], [7.866, 5.01, 7.635], [4.957, 4.532, 6.708], [5.914, 10.472, 8.106], [8.24, 10.496, 9.344], [1.022, 4.642, 8.597], [4.654, 8.32, 7.644], [6.206, 1.415, 10.342], [6.095, 9.283, 10.247], [7.579, 8.41, 7.935], [7.849, 2.363, 8.374], [8.926, 2.714, 12.389], [9.134, 9.117, 5.863], [10.485, 3.048, 12.21], [1.551, 3.405, 7.686], [7.12, 4.294, 10.006], [1.189, 8.236, 9.088], [6.466, 8.676, 13.612], [10.26, 5.931, 10.636], [4.504, 7.978, 11.948], [7.139, 3.821, 8.454], [3.623, 5.629, 11.767], [9.204, 5.132, 5.492], [2.306, 4.886, 11.29], [6.347, 9.361, 5.829], [3.873, 10.435, 6.232], [2.26, 4.875, 9.644], [4.971, 9.05, 13.051], [7.524, 7.031, 5.748], [6.246, 5.954, 11.871], [1.467, 1.546, 10.483], [2.306, 0.413, 6.374], [3.806, 0.359, 9.966], [7.704, 5.474, 6.086], [7.001, 9.549, 8.93], [0.225, 5.644, 5.879], [2.143, 3.384, 6.144], [7.676, 8.526, 6.31], [5.615, 3.677, 7.925], [6.231, 4.824, 5.68], [2.024, 1.841, 5.64], [4.949, 6.643, 9.721], [8.62, 1.876, 11.052], [0.423, 7.21, 5.423], [0.58, 5.734, 7.473], [1.295, 9.807, 5.708], [1.266, 4.502, 5.315], [0.193, 8.676, 6.148], [4.848, 6.554, 11.331], [7.507, 5.102, 11.353], [7.741, 1.476, 9.777], [8.751, 6.111, 11.122], [1.948, 5.46, 16.079], [7.441, 1.021, 16.02], [5.241, 0.152, 10.688], [9.047, 7.337, 21.724], [2.078, 0.71, 18.108], [7.297, 10.089, 23.497], [5.55, 8.8, 23.118], [3.842, 0.752, 19.938], [2.052, 4.817, 21.534], [5.436, 0.553, 17.863], [3.801, 2.407, 23.556], [0.37, 5.954, 19.918], [8.405, 6.61, 13.86], [3.824, 8.732, 19.442], [9.054, 3.558, 23.122], [0.299, 0.973, 22.023], [5.555, 4.808, 21.537], [0.303, 2.407, 23.551], [5.858, 5.878, 17.681], [9.198, 8.507, 17.9], [7.447, 3.445, 19.351], [9.048, 8.801, 23.116], [9.06, 9.913, 19.436], [3.795, 10.091, 23.492], [7.299, 7.649, 23.544], [0.804, 9.483, 14.769], [7.198, 7.859, 16.186], [3.8, 5.821, 19.788], [7.112, 8.715, 19.276], [7.299, 6.218, 22.018], [7.167, 1.871, 18.026], [7.275, 0.727, 19.833], [1.818, 6.935, 15.364], [5.419, 9.822, 19.494], [2.149, 3.164, 17.9], [2.096, 9.713, 19.441], [3.796, 7.651, 23.544], [3.799, 4.846, 23.49], [2.139, 4.638, 19.376], [0.448, 1.882, 18.118], [0.295, 10.092, 23.488], [3.798, 6.22, 22.018], [7.502, 7.177, 18.061], [7.273, 5.974, 19.85], [7.303, 2.405, 23.559], [3.8, 0.973, 22.03], [0.301, 4.848, 23.485], [2.622, 8.729, 15.805], [5.553, 10.059, 21.539], [2.05, 7.339, 21.72], [5.554, 3.555, 23.124], [2.052, 2.087, 21.736], [0.281, 0.722, 19.879], [5.549, 7.333, 21.727], [0.084, 1.509, 15.838], [2.047, 10.063, 21.534], [9.052, 4.812, 21.534], [2.052, 3.559, 23.12], [5.552, 2.084, 21.742], [3.779, 1.995, 18.302], [1.003, 4.349, 15.467], [9.05, 2.088, 21.738], [7.301, 0.97, 22.031], [0.318, 8.662, 19.839], [0.112, 3.435, 19.337], [5.667, 6.101, 14.768], [2.048, 8.803, 23.113], [4.233, 7.844, 16.63], [5.498, 4.615, 19.361], [0.298, 6.222, 22.012], [7.304, 4.845, 23.492], [9.043, 10.062, 21.537], [9.03, 4.638, 19.466], [0.296, 7.31, 18.343], [0.3, 7.652, 23.54], [1.326, 0.67, 14.794], [2.77, 0.418, 15.694], [9.118, 0.835, 18.036], [3.92, 9.066, 14.236], [9.768, 5.24, 14.771], [9.13, 5.971, 17.94], [1.672, 8.634, 17.65], [3.832, 3.379, 19.746], [8.846, 9.611, 15.826], [3.545, 5.04, 16.159], [5.41, 10.302, 15.653], [8.648, 3.144, 16.876], [8.824, 2.021, 15.546], [5.473, 3.112, 17.859], [1.56, 1.191, 13.148], [10.038, 7.977, 13.999], [4.794, 6.243, 16.29], [6.966, 7.261, 14.544]]}, "run_times": ["melt and quench of 2 cells with the learned potential PET-MAD, 64 runs (162 atoms): 2,078 to 6,622 s each on 4 vCPUs (AMD EPYC, Intel Xeon).", "r²SCAN relaxation, 127 runs (162 atoms): 109 to 910 s each on 16 vCPUs (AMD EPYC, Intel Xeon).", "HSE06 single point, 3 runs (162 atoms): 580 to 706 s each on 16 vCPUs (AMD EPYC)."]}